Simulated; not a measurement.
{"formula": "PbCoHBP2O9", "space_group": "P-1", "property": "Bader charges", "method": {"name": "r²SCAN+U (U = 2.3 eV on Co), with Bader's analysis of the density", "program": "our DFT code", "known_error": "In our tests on over 100 crystals, our DFT code's and VASP's mean charges of an element differed by 0.01 e in the median, and by about 0.3 e at most, in perchlorates, where our DFT code's match a calculation with all the electrons."}, "notes": ["Sites are numbered by element in the order of the structure's list, and are given only where an element's atoms differ by 0.05 e or more.", "A Bader charge is not an oxidation state: in a salt it's usually smaller, and in an alloy it also counts how the atoms share the space.", "Our own script averages the atoms' charges, and gives any maximum of the density on a bond between two like atoms of a non-metal or metalloid to those atoms.", "The values leave out spin–orbit coupling.", "The remaining notes are on the crystal's structure and ground state.", "In our tests on oxides, the gap in r²SCAN with a U missed measured ones by 0.5 eV on average, and was about as often too wide as too narrow.", "r²SCAN+U can choose the wrong magnetic order, or give one to a crystal that really has none."], "values": {"mean_charges_e": {"Pb": 1.54, "Co": 1.5, "H": 0.61, "B": 2.46, "P": 3.88, "O": -1.54}, "charges_of_unlike_sites_e": {"O1": -1.53, "O2": -1.53, "O3": -1.38, "O4": -1.62, "O5": -1.53, "O6": -1.61, "O7": -1.53, "O8": -1.61, "O9": -1.54}, "mean_basin_volumes_Å3": {"Pb": 21.5, "Co": 9.3, "H": 3.0, "B": 1.1, "P": 2.7, "O": 14.4}}, "structure": {"cell": {"a": 5.222, "b": 7.888, "c": 8.401, "alpha": 89.96, "beta": 79.36, "gamma": 87.75}, "sites": [["Pb", "2i", 0.2312, 0.3047, 0.0808], ["Co", "2i", 0.2311, 0.8016, 0.1977], ["H", "2i", 0.0227, 0.8332, 0.5006], ["B", "2i", 0.3749, 0.7457, 0.5452], ["P", "2i", 0.2723, 0.9352, 0.8191], ["P", "2i", 0.3066, 0.4306, 0.7044], ["O", "2i", 0.0115, 0.0302, 0.1998], ["O", "2i", 0.0595, 0.3734, 0.8144], ["O", "2i", 0.1994, 0.815, 0.4429], ["O", "2i", 0.2346, 0.6082, 0.6424], ["O", "2i", 0.2783, 0.7898, 0.942], ["O", "2i", 0.377, 0.3117, 0.554], ["O", "2i", 0.4003, 0.093, 0.8659], ["O", "2i", 0.444, 0.8716, 0.656], ["O", "2i", 0.4709, 0.5675, 0.2006]], "relaxed_in": "r²SCAN+U (U = 2.3 eV on Co)", "starting_structure": "a calculated one from the Materials Project"}, "ground_state": {"method": "r²SCAN+U", "program": "our DFT code", "energy_above_hull_meV_per_atom": 0, "magnetic_order": "antiferromagnetic"}, "run_times": {"this_property": ["Our DFT code, r²SCAN+U single point with Bader charges (30 atoms, 112 k-points, spin-polarised): 74 s on 16 vCPUs (AMD EPYC)."]}}